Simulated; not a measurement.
{"formula": "C18H15Br2Sb", "space_group": "Fdd2", "property": "Mössbauer parameters", "of": {"nucleus": "121Sb"}, "method": {"name": "r²SCAN+rVV10", "program": "dft", "known_error": "In our tests its isomer shifts missed 16 measured ones by 0.5 mm/s on average, and its quadrupole couplings missed 83 measured ones of various elements, three of them Sb's, by 10% in the median."}, "notes": ["The parameters are for atoms at rest. Velocities are for the γ ray of 37.13 keV. The coupling is eQVzz, for the ground level's tabulated quadrupole moment Q of −543 mb (Stone, IAEA, INDC(NDS)-0833, 2021).", "The isomer shift is against InSb, from the density at the nucleus by a straight line that is fitted to the measured shifts of 16 sites. In our tests that line put InSb itself at +0.47 mm/s, and not at zero. How well it ranks similar crystals hasn't been tested.", "Spin–orbit coupling is left out, which can move the gradients at and beside Sb. In our tests it moved some heavy elements' by next to nothing, and Bi's in Bi₂Se₃ by over half.", "The remaining notes are on the crystal's structure and ground state.", "In a crystal of molecules, the gap in r²SCAN+rVV10 was typically 35 to 45% narrower than by G₀W₀ in our tests."], "structure": {"cell": {"a": 9.699, "b": 24.256, "c": 14.284}, "sites": [["C", "8a", 0, 0, 0], ["C", "8a", 0, 0, 0.1931], ["C", "16b", 0.0023, 0.0497, 0.1449], ["C", "16b", 0.0003, 0.05, 0.0476], ["C", "16b", 0.0495, 0.1208, 0.796], ["C", "16b", 0.0728, 0.0663, 0.7696], ["C", "16b", 0.0813, 0.346, 0.8731], ["C", "16b", 0.1044, 0.4005, 0.8989], ["C", "16b", 0.0881, 0.1629, 0.7356], ["C", "16b", 0.1159, 0.3035, 0.9342], ["Sb", "8a", 0, 0, 0.8521], ["H", "8a", 0, 0, 0.2687], ["H", "16b", -0.001, 0.0892, 0.0109], ["H", "16b", 0.0002, 0.3692, 0.3618], ["H", "16b", 0.0039, 0.0886, 0.1822], ["H", "16b", 0.0373, 0.3361, 0.8054], ["H", "16b", 0.0793, 0.4336, 0.8511], ["H", "16b", 0.0707, 0.2055, 0.755], ["H", "16b", 0.0957, 0.261, 0.9148], ["Br", "16b", 0.0027, 0.2023, 0.107]], "relaxed_in": "r²SCAN+rVV10", "starting_structure": "a measured one from the Crystallography Open Database"}, "values": {"sites": {"Sb": {"isomer_shift_mm_per_s": 2.38, "quadrupole_coupling_mm_per_s": -16.26, "Vzz_1e21_V_per_m2": 37.1, "asymmetry": 0.1, "Vzz_axis": "at 89° to its shortest bond (to C)"}}}, "ground_state": {"method": "r²SCAN+rVV10", "program": "dft", "energy_above_hull_meV_per_atom": 197, "magnetic_order": "none"}, "notes_on_the_results": {"notes": ["By Löwdin's projections, Sb's valence shell holds 1.29 s and 2.35 p electrons, of which the p orbital along the axis of Vzz holds 0.73 electrons, and the two across it 0.81 each on average. These counts move charge from anions to cations, so they compare only between sites with like neighbours, and to about 0.03 electron. In our tests an imbalance of under 0.2 electron followed the gradient poorly. In a few test crystals an s electron was worth about −19 mm/s of shift, and a p electron +1.", "The remaining notes are on the crystal's structure and ground state.", "Its volume ends 5% smaller than in the measured structure from which it began. The calculation leaves out thermal and zero-point expansion."]}, "run_times": {"this_property": ["r²SCAN+rVV10 single point with electric field gradients (72 atoms, 48 k-points): 31 s on 16 vCPUs (Intel Xeon).", "r²SCAN+rVV10 single point (72 atoms, 48 k-points): 83 s on 16 vCPUs (Intel Xeon).", "Together these used 30 vCPU-minutes."]}}